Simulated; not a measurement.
{"formula": "Na2Cd(SO4)2·2H2O", "space_group": "P2_1/c", "property": "Bader charges", "method": {"name": "r²SCAN, with Bader's analysis of the density", "program": "our DFT code", "known_error": "In our tests on over 100 crystals, our DFT code's and VASP's mean charges of an element differed by 0.01 e in the median, and by about 0.3 e at most, in perchlorates, where our DFT code's match a calculation with all the electrons."}, "notes": ["Sites are numbered by element in the order of the structure's list, and are given only where an element's atoms differ by 0.05 e or more.", "A Bader charge is not an oxidation state: in a salt it's usually smaller, and in an alloy it also counts how the atoms share the space.", "Our own script averages the atoms' charges, and gives any maximum of the density on a bond between two like atoms of a non-metal or metalloid to those atoms.", "The remaining notes are on the crystal's structure and ground state.", "The gap in r²SCAN is typically 20 to 30% too narrow, by our tests."], "structure": {"cell": {"a": 5.863, "b": 12.977, "c": 5.577, "beta": 106.54}, "sites": [["Na", "4e", 0.4155, 0.1163, 0.7312], ["Cd", "2a", 0, 0, 0], ["H", "4e", 0.0951, 0.2118, 0.9887], ["H", "4e", 0.3238, 0.163, 0.1727], ["S", "4e", 0.2392, 0.6178, 0.0826], ["O", "4e", 0.0036, 0.6659, 0.0244], ["O", "4e", 0.1973, 0.1502, 0.0159], ["O", "4e", 0.2477, 0.5408, 0.8855], ["O", "4e", 0.2922, 0.5615, 0.3265], ["O", "4e", 0.4296, 0.6942, 0.0948]], "relaxed_in": "r²SCAN", "starting_structure": "a measured one from the Crystallography Open Database"}, "values": {"mean_charges_e": {"Na": 0.91, "Cd": 1.45, "H": 0.65, "S": 4.07, "O": -1.4}, "charges_of_unlike_sites_e": {"O1": -1.44, "O2": -1.27, "O3": -1.43, "O4": -1.43, "O5": -1.44}, "mean_basin_volumes_Å3": {"Na": 8.7, "Cd": 14.4, "H": 1.6, "S": 3.5, "O": 15.8}}, "ground_state": {"method": "r²SCAN", "program": "our DFT code", "energy_above_hull_meV_per_atom": 0, "magnetic_order": "none"}, "run_times": {"this_property": ["Our DFT code, r²SCAN single point with Bader charges (38 atoms, 96 k-points): 22 s on 16 vCPUs (AMD EPYC)."]}}